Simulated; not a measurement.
{"formula": "Cr3Ga", "space_group": "Pm-3n", "property": "relaxed structure and ground state", "method": {"name": "r²SCAN+D3", "program": "dft", "in_general": "The crystal is relaxed with density functional theory in a plane-wave PAW code, using r²SCAN+D3, with spin. That is r²SCAN, a meta-GGA functional, with the D3(BJ) correction for dispersion forces. DFT starts from a learned potential's guess (PET-MAD or PET-OMat) where that lies near the starting structure, and from the starting structure too where the guess goes far. A few collinear magnetic orders are tried wherever a moment survives, and the relaxation keeps the starting symmetry unless such an order lowers it. All this is at 0 K, for perfectly ordered crystals, without zero-point energy, spin–orbit coupling or a Hubbard U. D3 adds an attraction between pairs of atoms, whose strength goes by their elements and their numbers of neighbours. It is used with Becke–Johnson damping and without its three-body term. D4 has one, but its pair terms differ too, since they depend on charges and have other fitted numbers. In the binding between layers, chains or molecules, that difference outweighed the triples in about half of 38 crystals that we compared. For some elements the pairs' strength can change abruptly with the number of neighbours, which put steps of up to 75 meV per atom in the energies of their measured crystals as we scaled the cells. Such steps turned up with Cr, Mn, Fe, Co, Ni, Ge, Mo, Tc, Ru, Pd, In, Sn, W, Re, Tl and Pb, though seldom with some of them.", "caveats": ["In our tests, without D3, r²SCAN made most magnetic metals' net moments too large, a few by over half. A weak moment can be several times too large, and even a large one may not be real.", "r²SCAN puts the magnetic metals Cr, Fe and Co too low in energy beside many of their compounds, so one that has been made can seem unstable, most of all where that element is among its competing phases. In our tests, the formation energies of CoSb, Co₂P, Zr₂Co, HfCo₂, FeGe, FeSi and Cr₃Si lay about 0.1 to 0.2 eV per atom above measured ones, but those of Pt's alloys with Cr or Fe (CrPt₃, FePt, FePt₃ and Fe₃Pt) lay about as far below."]}, "notes": ["r²SCAN puts the magnetic metals Cr, Fe and Co too low in energy beside many of their compounds, so one that has been made can seem unstable, most of all where that element is among its competing phases. In our tests, the formation energies of CoSb, Co₂P, Zr₂Co, HfCo₂, FeGe, FeSi and Cr₃Si lay about 0.1 to 0.2 eV per atom above measured ones, but those of Pt's alloys with Cr or Fe (CrPt₃, FePt, FePt₃ and Fe₃Pt) lay about as far below.", "In our tests, without D3, r²SCAN made most magnetic metals' net moments too large, a few by over half. A weak moment can be several times too large, and even a large one may not be real.", "The dispersion term of r²SCAN+D3 can change abruptly with an atom's number of neighbours. As we scaled measured crystals' cells, this put steps of up to 53 meV per atom in the energies of some with Cr. We didn't check this crystal or its elements' references for such a step. One could make its cell and energy wrong."], "caution": "Some of these results are doubtful; see the notes after them.", "structure": {"cell": {"a": 4.822}, "sites": [["Cr", "6c", 0.25, 0, 0.5], ["Ga", "2a", 0, 0, 0]], "relaxed_in": "r²SCAN+D3", "starting_structure": "a measured one from the Crystallography Open Database", "before_relaxation": {"space_group": "Pm-3n", "cell": {"a": 4.652}, "sites": [["Cr", "6c", 0.25, 0, 0.5], ["Ga", "2a", 0, 0, 0]]}}, "values": {"volume_Å3_per_atom": 14.02, "density_g_per_cm3": 6.69, "formation_energy_eV_per_atom": -0.004, "band_gap_eV": 0.0, "magnetic_order": "antiferromagnetic", "net_spin_moment_μB_per_formula_unit": 0.0, "largest_atomic_spin_moment_μB": 2.89}, "measured": ["Measured at an unlisted temperature: a = 4.652 Å (Girgis, Journal of the Less-Common Metals 65, 1, 1979; COD 1524415). The relaxed volume is 11.4% larger."], "notes_on_the_results": {"notes": ["Relaxed Cr₃Ga: space group Pm-3n, 8 atoms in the primitive cell, 14.02 Å³ per atom, 6.69 g/cm³", "Neighbours: Cr has 10 Cr (2 at 2.41 and 8 at 2.95 Å) and 4 Ga at 2.70 Å. Ga has 12 Cr at 2.70 Å [icosahedron].", "Formation energy: −0.004 eV per atom, from antiferromagnetic bcc Cr (space group Im-3m) and α-Ga (space group Cmce).", "Magnetism: antiferromagnetic, with no net moment. Spins are opposed in all of the Cr–Cr pairs at 2.41 Å and in half at 2.95 Å. The spins form alternating (111) layers, 1.4 Å apart. The moments within atomic spheres, whose radii are about 0.4 of each atom's shortest bond and so grow with it, are Cr ±2.89 μB.", "This is the lowest state found from 25 collinear starts. On one structure close to the final one, rougher runs with fewer k-points give the states these energies in meV per Cr, by the share of Cr–Cr pairs that are opposed: this order (all at 2.41 Å and half at 2.95 Å), −478; 2/3 at 2.41 Å and 2/3 at 2.95 Å, −352; half at 2.41 Å and half at 2.95 Å, −145; none at 2.41 Å and 2/3 at 2.95 Å (1.2 to 1.8 μB on Cr), −46; parallel (0.1 μB on Cr), 0. With each relaxed and with the full k-points, this state lies 150 meV per Cr below the state without moments. The list leaves out further states, from −37 up.", "This order shifts atoms by up to 0.09 Å, which is averaged out in the structure above.", "Band gap (r²SCAN+D3): none, so it is a metal. The density of states at the Fermi level, averaged over about 0.1 eV, is 0.41 per eV per atom."]}, "run_times": {"this_calculation": ["r²SCAN+D3 single point, 23 runs: from 6 s (8 atoms, 432 k-points, light settings) to 55 s (16 atoms, 250 k-points, spin-polarised, light settings) on 4 vCPUs, summing to 7.2 min.", "r²SCAN+D3 single point, 11 runs (spin-polarised): from 7 s (16 atoms, 5×5×5 k-mesh, light settings) to 25 s (16 atoms, 400 k-points) on 16 vCPUs, summing to 2.2 min.", "r²SCAN+D3 relaxation, 2 runs (8 atoms, 500 k-points): 11 s (2 steps) and 20 s (6 steps) on 4 vCPUs (Intel Xeon).", "r²SCAN+D3 relaxation, 8 runs (spin-polarised): from 7 s (8 atoms, 500 k-points, 5 steps) to 56 s (16 atoms, 180 k-points, 8 steps) on 16 vCPUs, summing to 3.4 min.", "r²SCAN+D3 single point with band energies (8 atoms, 864 k-points, bands at 213 k-points, spin-polarised): 29 s on 16 vCPUs (Intel Xeon).", "s-dftd3, D3 dispersion energies at several volumes (8 atoms): 1 s on 4 vCPUs (Intel Xeon).", "Together these used 2.1 vCPU-hours."]}}